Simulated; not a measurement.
{"material": "amorphous SiO₂/largely crystalline HfO₂ with an oxide layer of 50% Ge and 50% Lu, at 10.9×10¹⁴ cations/cm²", "family": "thinner and thicker dipole layers between amorphous silica and largely crystalline hafnia", "design": {"dopant": "Ge", "codopant": "Lu", "share": 50, "cations": 12}, "added_cations_1e14_per_cm2": {"Ge": 5.44, "Lu": 5.44}, "method": "Learned potentials made this structure. NEP89 quenched the two films, and PET-MAD relaxed them, and then, with every mass set to 25 u, melted the middle of the stack at 5000 K, held it at 3200 K for 4.5 ps, cooled it to 1400 K in 9 ps and then to 100 K, and relaxed it. r²SCAN at 500 eV (PAW, Γ point, dipole correction) then relaxed it for up to 12 steps, towards 0.12 eV/Å. Atoms tagged 0 stayed where the potentials put them, and those tagged 2 moved as one body. The undoped stacks' and crystalline oxides' values were calculated beforehand in the DFT code, with the same PAW files. A threshold shift is the vacuum step of a blank, which is the same stack with a layer of HfO₂, less this stack's. The blank's layer has as many cations as this one. What HSE06 adds to the blank is taken from a blank with eight. No cell was tested for whether bonds still join the silica to the hafnia.", "check_against_measurements": "At this dose the method failed its check. With La, Al and Y, mean shifts from the blank were 0.37 V off, where predicting no shift gives 0.29, though the three came out in the measured order. From the stack with no layer, which wasn't the check's zero, they were 0.20 V off. The measured values were interpolated or scaled from other doses, and the other elements and quantities are unchecked at this one. No measured shift was compared for Ge. No measured shift was compared for Lu.", "limits": "There is no silicon channel, gate metal or fixed charge, and the layer was put at the interface by hand. The potentials have no explicit long-range electrostatics. PET-MAD's energies favour large dipoles more than r²SCAN's do, so it probably exaggerates differences between layers. The slab's free faces can set its gap. The melt's height is fixed by an assumed volume for each oxide, which the added thickness mostly repeats.", "note": "This is one small glass. Its step scatters from glass to glass by 0.6 to 1.2 V, depending on the layer, so only the mean of many is a prediction. A state's shares are as the DFT code divides it among the atoms, and another division would give other shares.", "zero_of_the_shifts": "The blank only adds HfO₂ to HfO₂, which should shift nothing, yet its vacuum step lies 0.41 ± 0.05 V from that of the stack with no layer, for an unknown cause. So the zero of these shifts is unsure by about that much, and those from the blank were mostly more negative than the measured ones. This layer's mean shift is negative from the blank and positive from the stack with no layer, so the calculation doesn't show which way it moves a threshold.", "threshold_shift_of_all_cells_V": {"mean": -0.181, "standard_error": 0.082, "cells": 127, "mean_from_the_stack_with_no_layer": 0.219}, "r2SCAN": {"vacuum_step_hafnia_less_silica_eV": -0.948, "slab_gap_eV": 3.523, "highest_filled_state_shares": {"Si": 0.0, "O": 0.87, "Hf": 0.03, "Lu": 0.09, "Ge": 0.0}, "lowest_empty_state_shares": {"Si": 0.0, "O": 0.55, "Hf": 0.14, "Lu": 0.03, "Ge": 0.28}, "threshold_shift_V": -0.715, "largest_force_left_eV_per_angstrom": 0.079, "dopants": {"Ge": {"effective_coordination_number": 3.95, "oxygen_bond_angstrom": 1.754, "share_of_its_oxygens_on_Si": 0.13, "share_of_its_oxygens_on_Hf": 0.61}, "Lu": {"effective_coordination_number": 5.27, "oxygen_bond_angstrom": 2.198, "share_of_its_oxygens_on_Si": 0.3, "share_of_its_oxygens_on_Hf": 0.52}}, "Si_O_Si_bridges": 43, "oxygens_on_one_Si": 10, "O_O_bonds": 0}, "structure_from_the_learned_potentials": {"cell_angstrom": [10.5, 10.5, 30.0], "elements": "Si O O Si O O O O O O O O O O Si O O O O Si O Si O Si O O O Si O O Si O Si Si O O O O O Si O O Si Si Si Si Si O O O O O O Si Si O O O Si Si Si Si O O O O O O Si Si O O O O O Hf O O Hf Hf O O O Hf Hf O Hf O Hf O O Hf O O O O O O O O O O Hf Hf O Hf O Hf Hf Hf O O Hf O O O O O O O O Hf O O O O O O Hf O O Hf O Hf Hf O Hf O Hf Hf Hf O O O O O Lu Lu Lu Ge Lu Ge Ge O O O O O Lu O O O O O Ge Ge O O Lu O O O Ge O O O O", "tags": "011000001100101101111111010100100110011011101011111001101100001100000110122221121212221222111222221221211121111121112211121121211222111122212122111111111111111111111111111111111", "positions_angstrom": [[5.218, 5.362, 7.858], [1.937, 7.822, 12.334], [8.913, 3.494, 9.246], [4.324, 3.213, 5.969], [1.137, 1.319, 5.784], [6.629, 0.207, 5.987], [0.399, 10.289, 7.939], [4.559, 6.758, 7.299], [3.18, 3.63, 9.729], [6.365, 9.891, 12.476], [2.836, 3.386, 5.327], [2.194, 7.564, 6.514], [0.976, 8.339, 9.779], [7.838, 1.337, 8.104], [1.699, 3.22, 9.248], [9.136, 6.147, 9.911], [4.456, 1.588, 6.097], [8.952, 8.89, 9.512], [7.33, 7.684, 11.168], [2.062, 1.545, 14.093], [5.082, 5.467, 9.463], [4.312, 9.901, 9.297], [3.342, 0.31, 10.216], [6.364, 3.604, 11.412], [0.028, 6.51, 5.366], [0.519, 1.146, 14.12], [10.154, 7.907, 7.52], [0.86, 8.563, 11.404], [5.563, 3.87, 5.093], [4.366, 4.037, 7.391], [3.936, 4.831, 10.44], [4.326, 9.26, 6.146], [7.028, 4.199, 5.794], [9.68, 4.897, 8.987], [8.051, 8.574, 14.38], [3.38, 8.829, 8.511], [7.637, 2.713, 6.003], [5.388, 9.136, 10.204], [7.548, 5.615, 14.547], [1.472, 2.885, 6.063], [7.263, 4.843, 11.939], [0.999, 10.172, 11.499], [8.797, 7.636, 10.553], [0.607, 7.782, 6.196], [2.184, 6.197, 12.516], [0.201, 0.11, 6.317], [8.112, 1.775, 12.368], [6.586, 2.356, 12.423], [5.265, 4.381, 14.897], [4.854, 4.214, 11.67], [2.292, 3.12, 14.337], [1.792, 2.91, 7.655], [9.182, 0.542, 6.006], [6.009, 8.58, 11.577], [7.926, 2.234, 9.459], [9.522, 5.233, 7.416], [6.531, 2.993, 9.908], [1.338, 1.974, 10.244], [10.381, 8.952, 8.752], [7.81, 1.194, 6.502], [5.103, 0.162, 6.539], [3.623, 8.076, 7.085], [0.704, 4.506, 9.41], [8.386, 1.38, 10.797], [5.194, 0.178, 8.146], [0.514, 9.245, 5.482], [6.644, 5.122, 7.09], [0.252, 3.848, 5.59], [9.777, 5.136, 5.828], [2.103, 0.822, 11.147], [2.71, 0.725, 15.415], [8.309, 4.967, 5.107], [5.265, 1.158, 18.288], [5.483, 8.416, 23.083], [5.484, 5.697, 22.898], [1.986, 6.952, 24.48], [1.985, 5.698, 22.898], [0.423, 1.7, 20.584], [8.824, 5.633, 20.761], [5.481, 1.696, 24.472], [7.362, 9.881, 21.223], [3.731, 0.403, 24.836], [3.694, 6.036, 16.81], [7.232, 9.534, 23.369], [0.233, 4.289, 23.386], [1.98, 3.171, 23.09], [2.071, 0.523, 20.756], [7.23, 2.843, 24.906], [8.98, 1.696, 24.474], [8.983, 3.174, 23.093], [7.497, 3.085, 16.555], [3.192, 4.516, 15.365], [6.676, 5.608, 17.063], [7.232, 8.098, 24.902], [1.976, 0.448, 22.885], [8.987, 5.702, 22.904], [8.98, 0.449, 22.885], [1.985, 8.418, 23.082], [9.51, 7.464, 19.877], [0.231, 2.843, 24.907], [5.481, 0.445, 22.884], [3.334, 5.803, 13.625], [3.733, 4.286, 23.378], [3.886, 2.707, 18.644], [0.202, 4.84, 21.15], [5.446, 5.524, 20.723], [3.734, 8.1, 24.901], [2.163, 5.364, 20.634], [7.337, 3.22, 18.73], [0.534, 2.635, 18.646], [7.214, 4.443, 21.316], [1.935, 6.763, 19.136], [5.484, 6.95, 24.481], [2.174, 1.206, 18.38], [5.587, 9.433, 19.473], [3.749, 1.644, 20.532], [7.23, 0.402, 24.841], [3.736, 5.655, 24.853], [3.826, 4.318, 21.296], [7.147, 6.935, 20.816], [0.074, 4.272, 17.731], [3.734, 9.534, 23.365], [7.061, 1.787, 20.389], [2.174, 3.722, 19.366], [7.234, 5.655, 24.859], [9.161, 9.922, 19.308], [8.984, 8.421, 23.091], [0.143, 9.779, 21.34], [8.943, 0.9, 20.716], [5.483, 3.17, 23.087], [0.241, 5.656, 24.862], [1.98, 1.696, 24.473], [9.063, 2.175, 19.039], [5.462, 0.555, 20.677], [7.441, 8.531, 19.687], [3.779, 6.704, 21.02], [0.235, 9.536, 23.367], [0.228, 0.401, 24.842], [8.986, 6.953, 24.487], [5.505, 9.788, 17.225], [7.233, 4.288, 23.384], [8.321, 4.826, 19.04], [3.731, 2.844, 24.902], [0.238, 8.099, 24.9], [9.873, 7.933, 11.754], [8.225, 0.772, 13.672], [7.923, 7.473, 16.084], [9.51, 2.087, 15.058], [1.934, 7.439, 17.092], [6.806, 4.466, 15.722], [9.267, 4.992, 13.067], [1.593, 0.432, 16.763], [5.217, 6.655, 17.249], [9.136, 2.913, 12.89], [1.541, 5.686, 15.777], [3.519, 3.249, 16.85], [0.754, 5.498, 12.707], [3.769, 8.798, 17.53], [5.593, 5.806, 13.208], [3.695, 9.742, 21.255], [0.233, 1.611, 16.829], [6.15, 10.49, 15.45], [5.446, 3.961, 19.172], [7.308, 8.821, 17.695], [10.45, 5.217, 16.316], [0.026, 8.87, 19.825], [1.012, 9.327, 16.804], [2.696, 1.253, 12.598], [3.636, 8.242, 19.674], [1.663, 9.372, 19.479], [5.1, 7.594, 12.411], [9.87, 6.811, 16.667], [7.068, 9.937, 14.076], [9.739, 4.234, 15.058], [2.905, 5.852, 11.07], [5.695, 7.827, 16.047], [5.355, 6.865, 18.98]]}, "structure_after_r2SCAN": {"cell_angstrom": [10.5, 10.5, 30.0], "elements": "Si O O Si O O O O O O O O O O Si O O O O Si O Si O Si O O O Si O O Si O Si Si O O O O O Si O O Si Si Si Si Si O O O O O O Si Si O O O Si Si Si Si O O O O O O Si Si O O O O O Hf O O Hf Hf O O O Hf Hf O Hf O Hf O O Hf O O O O O O O O O O Hf Hf O Hf O Hf Hf Hf O O Hf O O O O O O O O Hf O O O O O O Hf O O Hf O Hf Hf O Hf O Hf Hf Hf O O O O O Lu Lu Lu Ge Lu Ge Ge O O O O O Lu O O O O O Ge Ge O O Lu O O O Ge O O O O", "tags": "011000001100101101111111010100100110011011101011111001101100001100000110122221121212221222111222221221211121111121112211121121211222111122212122111111111111111111111111111111111", "positions_angstrom": [[5.218, 5.362, 7.858], [1.975, 7.858, 12.32], [8.886, 3.522, 9.235], [4.324, 3.213, 5.969], [1.137, 1.319, 5.784], [6.629, 0.207, 5.987], [0.399, 10.289, 7.939], [4.559, 6.758, 7.299], [3.171, 3.651, 9.736], [6.483, 10.004, 12.391], [2.836, 3.386, 5.327], [2.194, 7.564, 6.514], [0.974, 8.333, 9.774], [7.838, 1.337, 8.104], [1.694, 3.235, 9.243], [9.145, 6.162, 9.916], [4.456, 1.588, 6.097], [8.954, 8.906, 9.513], [7.333, 7.701, 11.173], [2.186, 1.577, 13.991], [5.134, 5.444, 9.457], [4.313, 9.904, 9.283], [3.326, 0.334, 10.143], [6.397, 3.612, 11.383], [0.028, 6.51, 5.366], [0.641, 1.192, 14.017], [10.154, 7.907, 7.52], [0.878, 8.576, 11.398], [5.563, 3.87, 5.093], [4.366, 4.037, 7.391], [3.974, 4.828, 10.428], [4.326, 9.26, 6.146], [7.028, 4.199, 5.794], [9.674, 4.909, 8.985], [8.193, 8.663, 14.243], [3.38, 8.829, 8.511], [7.637, 2.713, 6.003], [5.388, 9.155, 10.198], [7.702, 5.69, 14.4], [1.472, 2.885, 6.063], [7.304, 4.872, 11.828], [1.011, 10.186, 11.47], [8.801, 7.653, 10.555], [0.607, 7.782, 6.196], [2.292, 6.238, 12.45], [0.201, 0.11, 6.317], [8.22, 1.83, 12.312], [6.694, 2.406, 12.419], [5.439, 4.423, 14.762], [4.886, 4.211, 11.657], [2.427, 3.15, 14.223], [1.792, 2.91, 7.655], [9.182, 0.542, 6.006], [6.048, 8.668, 11.574], [7.929, 2.24, 9.442], [9.522, 5.233, 7.416], [6.518, 2.954, 9.894], [1.321, 1.989, 10.226], [10.381, 8.952, 8.752], [7.81, 1.194, 6.502], [5.103, 0.162, 6.539], [3.623, 8.076, 7.085], [0.696, 4.518, 9.406], [8.443, 1.389, 10.751], [5.194, 0.178, 8.146], [0.514, 9.245, 5.482], [6.644, 5.122, 7.09], [0.252, 3.848, 5.59], [9.777, 5.136, 5.828], [2.11, 0.834, 11.096], [2.858, 0.75, 15.282], [8.309, 4.967, 5.107], [5.503, 1.2, 18.199], [5.711, 8.409, 22.9], [5.712, 5.69, 22.716], [2.214, 6.945, 24.298], [2.213, 5.691, 22.716], [0.642, 1.698, 20.44], [9.04, 5.645, 20.571], [5.709, 1.689, 24.289], [7.594, 9.878, 21.045], [3.959, 0.396, 24.654], [3.892, 6.098, 16.609], [7.46, 9.527, 23.186], [0.461, 4.282, 23.203], [2.208, 3.164, 22.907], [2.292, 0.527, 20.575], [7.458, 2.836, 24.723], [9.208, 1.689, 24.292], [9.211, 3.168, 22.911], [7.677, 3.132, 16.418], [3.369, 4.52, 15.244], [6.873, 5.679, 16.889], [7.46, 8.091, 24.72], [2.204, 0.441, 22.702], [9.215, 5.695, 22.722], [9.208, 0.442, 22.703], [2.213, 8.411, 22.899], [9.728, 7.477, 19.709], [0.459, 2.836, 24.725], [5.709, 0.438, 22.702], [3.463, 5.839, 13.524], [3.961, 4.279, 23.196], [4.106, 2.744, 18.525], [0.415, 4.834, 20.962], [5.666, 5.535, 20.545], [3.962, 8.093, 24.718], [2.377, 5.37, 20.469], [7.546, 3.225, 18.608], [0.737, 2.669, 18.508], [7.437, 4.443, 21.126], [2.152, 6.761, 18.977], [5.712, 6.943, 24.298], [2.378, 1.221, 18.243], [5.809, 9.435, 19.306], [3.961, 1.651, 20.384], [7.458, 0.395, 24.659], [3.964, 5.648, 24.671], [4.053, 4.312, 21.104], [7.367, 6.943, 20.631], [0.246, 4.28, 17.575], [3.962, 9.528, 23.182], [7.286, 1.793, 20.265], [2.381, 3.74, 19.207], [7.462, 5.648, 24.676], [9.39, 9.943, 19.124], [9.212, 8.414, 22.908], [0.361, 9.76, 21.158], [9.168, 0.907, 20.559], [5.711, 3.163, 22.904], [0.469, 5.648, 24.679], [2.208, 1.689, 24.29], [9.274, 2.199, 18.902], [5.679, 0.569, 20.498], [7.679, 8.547, 19.513], [3.998, 6.708, 20.877], [0.463, 9.529, 23.184], [0.456, 0.394, 24.659], [9.214, 6.946, 24.304], [5.697, 9.81, 17.105], [7.461, 4.282, 23.201], [8.517, 4.852, 18.853], [3.959, 2.837, 24.72], [0.466, 8.092, 24.718], [9.892, 7.932, 11.748], [8.369, 0.84, 13.611], [8.124, 7.518, 15.923], [9.653, 2.155, 14.976], [2.128, 7.475, 16.933], [6.987, 4.51, 15.577], [9.377, 5.049, 12.921], [1.773, 0.451, 16.648], [5.409, 6.712, 17.074], [9.256, 2.972, 12.774], [1.722, 5.69, 15.657], [3.71, 3.27, 16.726], [0.885, 5.497, 12.608], [3.96, 8.832, 17.382], [5.714, 5.9, 13.11], [3.921, 9.75, 21.079], [0.42, 1.64, 16.709], [6.311, 10.596, 15.362], [5.661, 4.001, 18.996], [7.531, 8.867, 17.528], [10.62, 5.256, 16.182], [0.25, 8.883, 19.625], [1.17, 9.356, 16.668], [2.793, 1.265, 12.498], [3.853, 8.243, 19.531], [1.896, 9.367, 19.307], [5.146, 7.747, 12.485], [10.064, 6.861, 16.518], [7.196, 10.023, 13.988], [9.874, 4.304, 14.924], [3.007, 5.949, 10.99], [5.893, 7.908, 15.894], [5.542, 6.881, 18.808]]}, "run_times": ["melt and quench of 2 cells with the learned potential PET-MAD, 64 runs (177 atoms): 4,263 to 6,006 s each on 4 vCPUs (AMD EPYC).", "r²SCAN relaxation, 127 runs (177 atoms): 154 to 1,325 s each on 16 vCPUs (AMD EPYC, Intel Xeon).", "HSE06 single point, 4 runs (177 atoms): 616 to 988 s each on 16 vCPUs (AMD EPYC, Intel Xeon).", "r²SCAN relaxation (177 atoms): 655 s on 16 vCPUs (Intel Xeon)."]}